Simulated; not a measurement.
{"formula": "YCoGa3", "space_group": "Pm-3m", "property": "Bader charges", "method": {"name": "r²SCAN, with Bader's analysis of the density", "program": "our DFT code", "known_error": "In our tests on over 100 crystals, our DFT code's and VASP's mean charges of an element differed by 0.01 e in the median, and by about 0.3 e at most, in perchlorates, where our DFT code's match a calculation with all the electrons."}, "notes": ["Sites are numbered by element in the order of the structure's list, and are given only where an element's atoms differ by 0.05 e or more.", "A Bader charge is not an oxidation state: in a salt it's usually smaller, and in an alloy it also counts how the atoms share the space.", "Our own script averages the atoms' charges, and gives any maximum of the density on a bond between two like atoms of a non-metal or metalloid to those atoms.", "Electrons between the atoms, as in an electride, count as an atom's unless the density has a maximum there.", "The remaining notes are on the crystal's structure and ground state.", "r²SCAN puts the magnetic metals Cr, Fe and Co too low in energy beside many of their compounds, so one that has been made can seem unstable, most of all where that element is among its competing phases.", "A non-collinear magnetic order, of which none was calculated, may be lower.", "r²SCAN can give a metal moments that are too large, or that the real one lacks, and can choose the wrong order."], "caution": "The crystal's structure or ground state is in some doubt; see the notes after the results.", "values": {"mean_charges_e": {"Y": 1.55, "Co": -0.43, "Ga": -0.37}, "charges_of_unlike_sites_e": {"Ga1": -0.6, "Ga2": -0.35}, "mean_basin_volumes_Å3": {"Y": 14.7, "Co": 14.7, "Ga": 17.9}}, "structure": {"cell": {"a": 6.296}, "sites": [["Y", "3c", 0, 0.5, 0.5], ["Co", "3d", 0.5, 0, 0], ["Ga", "1b", 0.5, 0.5, 0.5], ["Ga", "8g", 0.2076, 0.2076, 0.2076]], "relaxed_in": "r²SCAN", "starting_structure": "a calculated one, made by putting other elements into a structure from the Materials Project or the Crystallography Open Database and relaxing it with the learned potential PET-OMat"}, "ground_state": {"method": "r²SCAN", "program": "our DFT code", "energy_above_hull_meV_per_atom": 70, "magnetic_order": "ferrimagnetic"}, "notes_on_the_results": {"notes": ["The remaining notes are on the crystal's structure and ground state.", "Another structure of this formula, one from Alexandria in space group Pnma, lies 35 meV per atom below the crystal.", "In its magnetic order, a distortion strains the crystal by up to 0.4%, which is averaged out in the structure that is given."]}, "run_times": {"this_property": ["Our DFT code, r²SCAN single point with Bader charges (15 atoms, 360 k-points, spin-polarised): 90 s on 16 vCPUs (Intel Xeon)."]}}